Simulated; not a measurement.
{"formula": "Mg2Ge3O8", "space_group": "C2/m", "property": "point defect", "of": {"defect": "interstitial O"}, "method": {"name": "HSE06 supercell at one k-point, with the atoms held where r²SCAN left them after a search in PBEsol, and corrected for its size", "program": "VASP 6.6.1, with our DFT code for the band gap and the permittivities, and pydefect 0.10.1 for the correction", "known_error": "This sort of defect wasn't checked systematically, but donors' levels deeper than 0.1 eV were 0.3 eV from measured ones on average, and anion vacancies' 0.5 eV."}, "notes": ["Charges from +2 to −2 were calculated, in a supercell of 78 atoms whose images lie 9.8 Å apart. There, at one mean-value k-point, away from Γ, VASP relaxed 16 defect structures with PBEsol, and then, with r²SCAN, the best at each charge that the defect held. A relaxation stops, often at its first step in the second functional, once it is predicted to gain under 4 meV more in the first or 8 meV in the second, and that gain is counted. One that runs out of steps may have up to 50 meV left. The size correction (after Kumagai and Oba) uses a static permittivity of 7.5 to 10.8 by axis.", "Each charge's spin was chosen at a k-point that splits degenerate levels, and in PBEsol unless another came close there, so a higher one may be the true one. Only its likeliest places were calculated, so a lower one may have been missed. Only the nearest neighbours are listed, so longer bonds may be left out.", "The remaining notes are on the crystal's structure and ground state.", "The gap in r²SCAN is typically 20 to 30% too narrow, by our tests."], "caution": "Some of these results are doubtful; see the notes after them.", "structure": {"cell": {"a": 9.912, "b": 5.691, "c": 4.882, "beta": 102.67}, "sites": [["Mg", "4i", 0.2874, 0, 0.8953], ["Ge", "2a", 0, 0, 0], ["Ge", "4h", 0, 0.2603, 0.5], ["O", "4i", 0.0999, 0, 0.3728], ["O", "4i", 0.3946, 0, 0.5992], ["O", "8j", 0.1135, 0.2262, 0.8697]], "relaxed_in": "r²SCAN", "starting_structure": "a calculated one from the Alexandria database"}, "values": {"host_band_gap_eV": 5.32, "stable_charges": [2, 0, -1, -2], "transition_levels": [{"charges": "+2/0", "above_valence_band_eV": 1.15, "below_conduction_band_eV": 4.16}, {"charges": "0/-1", "above_valence_band_eV": 4.2, "below_conduction_band_eV": 1.11}, {"charges": "-1/-2", "above_valence_band_eV": 4.63, "below_conduction_band_eV": 0.69}]}, "ground_state": {"method": "r²SCAN", "program": "our DFT code", "energy_above_hull_meV_per_atom": 37, "magnetic_order": "none"}, "notes_on_the_results": {"notes": ["VASP then ran HSE06 on five of the defect's structures and on the perfect cell, with the atoms held. Those are the states that were stable in r²SCAN or might become so, and the hybrid hasn't tested any other charge. The valence-band top is the perfect cell's highest level, moved by r²SCAN's step from its k-point to the true top, and the gap of 5.3 eV is HSE06's by our DFT code.", "As the Fermi level rises through the gap, the defect's charge goes from +2 to 0, then −1, then −2. (+2/0) lies 1.15 eV above the valence-band top and 4.16 eV below the conduction-band bottom. It takes more than one electron at once (negative U), and there the charge +1 lies 0.34 eV higher. (0/−1) lies 4.20 eV above the valence-band top and 1.11 eV below the conduction-band bottom. (−1/−2) lies 4.63 eV above the valence-band top and 0.69 eV below the conduction-band bottom.", "Counting from the valence-band top, the study from r²SCAN's energies, in the same gap, has (+2/0) at 1.12 eV; (0/−1) at 4.02 eV; (−1/−2) at 4.69 eV.", "At a charge of −2, it has 1 Ge at 1.80 Å and 2 Mg at 2.04 Å, and one O atom has moved 0.7 Å away from it. At a charge of −1, with one unpaired electron and 89% of the atoms' spin on two O, it has 1 Ge at 1.84 Å, 2 O at 1.96 to 2.23 Å and 2 Mg at 2.22 to 2.26 Å, and one O atom has moved 0.8 Å away from it. At a charge of 0, it has 1 O at 1.45 Å. At a charge of +2, it has 2 O at 1.46 Å.", "At a charge of +1, HSE06 leaves a force of 1.4 eV/Å, net of any in the perfect cell, on an atom of a localised state that misses being stable by 0.34 eV, so that state might gain up to some tenths of an eV by relaxing.", "HSE06 often makes so wide a gap too narrow, by a few tenths of an eV or, in the widest, by over 2 eV, so levels may lie further from one edge or both than is given, and one just inside the true gap may be missed."]}, "run_times": {"this_property": ["Our DFT code, r²SCAN single point (13 atoms, 64 k-points): 5 s on 4 vCPUs (AMD EPYC 9R45).", "Our DFT code, HSE06 single point with band energies (13 atoms, 48 k-points, bands at 1 k-point): 29 s on 16 vCPUs (AMD EPYC).", "Our DFT code, r²SCAN single point with band energies (13 atoms, 150 k-points, bands at 4 k-points): 8 s on 4 vCPUs (Intel Xeon Platinum 8488C).", "Our DFT code, r²SCAN DFPT Γ-point phonons, permittivity and Born charges with their ground state (13 atoms, 64 k-points, further k-points of its own for the field's response): 82 s on 4 vCPUs (Intel Xeon Platinum 8259CL).", "pydefect, finite-size charge corrections, 19 runs: 2 to 3 s each on 4 vCPUs (AMD EPYC), summing to 41 s.", "Its runs, timed or not, include those on the perfect crystal, and the semilocal search for the defect's structures."]}}